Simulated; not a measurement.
{"formula": "PbBr2", "space_group": "Pnma", "property": "an insulator's band gap by Slater's half-occupation idea, a semilocal stand-in for GW", "method": {"name": "the DFT-1/2 method, starting from the crystal as relaxed in r²SCAN+rVV10", "program": "VASP 6.6.1; Quantum ESPRESSO 7.5 for the free atoms' tabulated potentials", "run_in": "PBEsol-1/2", "in_general": "Ferreira, Marques and Teles's method (2008) adds to PBEsol the change in an atom's potential on losing half an electron, cut off to give the widest gap. It is self-consistent, without spin–orbit coupling. Against Tran and Blaha's measured gaps (2017), ours average 0.3 eV too wide for 32 semiconductors (at worst 1.0), and too narrow for five wide-gap oxides (0.5), seven wide-gap halides (1.0), and copper(I) oxide and halides (0.9). Quantum ESPRESSO's atomic code gives that change in the potential, and VASP the levels. Our own scripts trim the change, add it to the PAW data, choose the shells and radii, and find the band edges.", "caveats": ["Its base functional and its rule for d shells were kept here partly because the alternatives overshot measured gaps further, and this crystal may have been among those compared."]}, "caution": "Some of these results are doubtful; see the notes after them.", "structure": {"cell": {"a": 8.004, "b": 4.725, "c": 9.581}, "sites": [["Pb", "4c", 0.2344, 0.25, 0.0895], ["Br", "4c", 0.0172, 0.25, 0.8384], ["Br", "4c", 0.1419, 0.25, 0.4206]], "relaxed_in": "r²SCAN+rVV10", "starting_structure": "a measured one from the Crystallography Open Database"}, "values": {"band_gap_in_PBEsol-1/2_in_eV": 4.62, "excess_of_the_least_direct_gap_over_the_band_gap_in_PBEsol-1/2_in_eV": 0.12}, "notes_on_the_results": {"notes": ["Band gap in PBEsol-1/2, by VASP, on the structure that r²SCAN+rVV10 gave: 4.62 eV, indirect, from a point near k = (0, 0.44, 0.23) to a point near k = (0.38, 0, 0.39). The least direct gap is 4.75 eV, at a point near k = (0.38, 0, 0.39). Here k is in the reciprocal axes of the conventional cell.", "In plain PBEsol, the valence top's projection on the atoms' orbitals is 91% Br p. Half an electron was taken from Br 4p.", "The radius was scanned on a coarser k-mesh, where plain PBEsol gives a gap of 3.01 eV. With Br 4p's potential cut off at 1.58, 1.85 and 2.16 Å, the gap is 4.37, 4.67 and 4.58 eV, so 1.92 Å was taken, at the peak of a curve through those.", "With the correction, Pb 6s holds 22% of the top on that mesh, short of the quarter from which a shell is corrected. Correcting it too would give 4.84 eV there, in place of 4.68. That threshold is only a convention, and a like crystal may fall on its other side.", "With the correction, the projection is 72% Br p and 26% Pb s at the valence top, and 72% Pb p and 11% Br s at the conduction bottom. Spin–orbit coupling, which is left out, would lower a bottom of Pb p and narrow the gap.", "Band gap in r²SCAN+rVV10 itself, by our DFT code in the ground state: 3.54 eV, indirect, from a point near k = (0.39, 0.45, 0.03) to a point near k = (0.37, 0, 0.41)."]}, "run_times": {"this_calculation": ["VASP, PBEsol-1/2 ground state and band-edge search, with the coarser runs that choose the correction (12 atoms, 45 k-points): 7.5 min on 16 vCPUs (AMD EPYC)."]}}